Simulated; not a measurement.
{"formula": "Rb7Fe2O8", "space_group": "P2_1/c", "property": "relaxed structure and formation energy", "method": {"name": "r²SCAN+U (U = 2.5 eV on Fe)", "program": "dft", "known_error": "On oxides and halides with a U in our tests, it missed measured formation enthalpies by 0.03 eV per atom and volumes by 1% on average. Its competing phases and elements may have used any of our builds. Put on one zero, their energies agreed within 0.13 meV per atom in nine of ten, but about one magnetic run in fifty ended in another state."}, "notes": ["The hull is built from a list of measured and predicted phases of these elements, in the same method. Most of those were relaxed by a learned potential and then loosely by DFT, which in a few left the potential's cell as it was.", "The energies of the metals with a U, and of O₂, F₂ and Cl₂, each have a shift that is fitted to measured formation enthalpies.", "A label such as Rb1 counts that element's sites, in the structure's order.", "The formation energy is relative to bcc Rb, Fe's fitted energy and O₂'s fitted energy.", "Our list of phases has no other structure of this formula, so none was compared.", "In our tests on oxides, the gap in r²SCAN with a U missed measured ones by 0.5 eV on average, and was about as often too wide as too narrow.", "r²SCAN+U can choose the wrong magnetic order, or give one to a crystal that really has none."], "caution": "Some of these results are doubtful; see the notes after them.", "values": {"formation_energy_eV_per_atom": -1.513, "energy_above_hull_meV_per_atom": 0, "band_gap_eV": 0.19, "gap_is_direct": true, "least_direct_gap_eV": 0.19, "density_g_per_cm3": 4.02, "volume_Å3_per_atom": 20.34, "magnetic_order": "ferromagnetic", "kind_of_order_is_decided_in_this_method": true, "net_moment_μB_per_formula_unit": 7.0, "dimensions_of_bonding": 3, "is_polar": false, "nearest_neighbours_Å": {"Fe–O": 1.72, "Rb–O": 2.68}, "neighbours": {"Rb1": "6 O at 2.81 to 3.34 Å", "Rb2": "8 O at 2.79 to 3.66 Å, 2 Fe at 3.28 and 3.54 Å and 2 Rb at 3.53 and 3.54 Å", "Rb3": "6 O at 2.77 to 3.40 Å and 1 Fe at 3.34 Å [1 more O at 3.83 Å]", "Rb4 and Rb6": "6 O at 2.71 to 3.14 Å", "Rb5": "7 O at 2.81 to 3.36 Å [1 more O at 3.65 Å]", "Rb7": "5 O at 2.68 to 2.95 Å [distorted RbO₅ trigonal bipyramid]", "Fe1": "4 O at 1.80 Å [FeO₄ tetrahedron, angles 102 to 126°]", "Fe2": "4 O (3 at 1.72 and 1 at 1.74 Å) [FeO₄ tetrahedron, angles 100 to 120°]", "O1 and O3": "1 Fe at 1.74 to 1.80 Å and 6 Rb at 2.80 to 3.40 Å", "O2, O4, O5 and O8": "1 Fe at 1.72 to 1.80 Å and 5 Rb at 2.71 to 3.36 Å", "O6": "1 Fe at 1.80 Å and 7 Rb at 2.68 to 3.66 Å", "O7": "1 Fe at 1.80 Å and 5 Rb at 2.70 to 2.90 Å"}, "shortest_distances_of_other_pairs_Å": {"Rb–Rb": 3.5}, "lowest_mixture_of_other_formulas": [{"formula": "Rb4FeO4", "space_group": "P2_1/c", "share_of_atoms": 0.741, "formation_energy_eV_per_atom": -1.519, "structure_is_from": "the Materials Project"}, {"formula": "RbFeO2", "space_group": "Pbca", "share_of_atoms": 0.141, "formation_energy_eV_per_atom": -1.784, "structure_is_from": "the Materials Project"}, {"formula": "Rb4(O2)3", "space_group": "R3c", "share_of_atoms": 0.118, "formation_energy_eV_per_atom": -1.105, "structure_is_from": "our own calculations"}], "energy_above_that_mixture_meV_per_atom": -6}, "structure": {"cell": {"a": 6.474, "b": 10.442, "c": 20.511, "beta": 93.83}, "sites": [["Rb", "4e", 0.0861, 0.0359, 0.1414], ["Rb", "4e", 0.1022, 0.6705, 0.8001], ["Rb", "4e", 0.21, 0.0531, 0.4506], ["Rb", "4e", 0.291, 0.7053, 0.1435], ["Rb", "4e", 0.2899, 0.1164, 0.9657], ["Rb", "4e", 0.3858, 0.493, 0.2829], ["Rb", "4e", 0.397, 0.1658, 0.6199], ["Fe", "4e", 0.2159, 0.1612, 0.2973], ["Fe", "4e", 0.2219, 0.7173, 0.4752], ["O", "4e", 0.0135, 0.2158, 0.5535], ["O", "4e", 0.0252, 0.581, 0.2249], ["O", "4e", 0.1324, 0.2024, 0.8425], ["O", "4e", 0.2292, 0.6113, 0.5393], ["O", "4e", 0.2962, 0.6448, 0.4054], ["O", "4e", 0.3771, 0.2302, 0.2386], ["O", "4e", 0.3741, 0.0311, 0.3299], ["O", "4e", 0.4029, 0.6728, 0.0051]], "relaxed_in": "r²SCAN+U (U = 2.5 eV on Fe)", "before_relaxation": {"source": "a calculated one from the Materials Project", "space_group": "P2_1/c", "cell": {"a": 6.528, "b": 10.653, "c": 21.026, "beta": 92.95}, "sites": [["Rb", "4e", 0.0857, 0.0466, 0.1336], ["Rb", "4e", 0.0991, 0.6617, 0.8036], ["Rb", "4e", 0.2115, 0.0568, 0.4524], ["Rb", "4e", 0.2801, 0.7077, 0.1373], ["Rb", "4e", 0.3027, 0.1101, 0.9662], ["Rb", "4e", 0.3826, 0.5031, 0.2846], ["Rb", "4e", 0.4028, 0.1578, 0.615], ["Fe", "4e", 0.2181, 0.1691, 0.2949], ["Fe", "4e", 0.2188, 0.7222, 0.4745], ["O", "4e", 0.0112, 0.2, 0.5579], ["O", "4e", 0.0173, 0.5908, 0.2301], ["O", "4e", 0.1473, 0.1999, 0.8427], ["O", "4e", 0.2226, 0.61, 0.5381], ["O", "4e", 0.307, 0.6409, 0.4057], ["O", "4e", 0.3599, 0.2415, 0.234], ["O", "4e", 0.373, 0.0415, 0.3269], ["O", "4e", 0.3908, 0.6592, 0.0073]]}}, "notes_on_the_results": {"notes": ["DFT reaches this structure both by itself and after a learned potential has taken the relaxation's first steps. No distortion of lower symmetry was looked for, except any that an order of spins or orbitals brings, so the crystal may be unstable against one.", "The Rb₄(O₂)₃ in the mixture lies 6 meV per atom below a measured form, which is in space group I-43d (COD 1537464).", "The relaxed crystal is itself among the listed phases, one from the Materials Project, and the Materials Project or the COD lists a sample in its space group.", "Occupations of the d shells' natural orbitals, out of 1 for each spin, with U = 2.5 eV on Fe: Fe1, majority 0.99 × 4, 0.68 and minority 0.36, 0.29, 0.28, 0.21, 0.19; Fe2, majority 0.99 × 3, 0.67, 0.65 and minority 0.41 × 2, 0.35, 0.28, 0.26.", "The electrons with a U may settle in several states, and this is the lowest that a search found in this cell.", "The band gap is direct, at Γ. Both edges of the gap belong to the majority spin."]}, "run_times": {"relaxation_and_ground_state": ["The learned potential PET-OMat, first guess at the structure, which DFT may not use (68 atoms): 27 s on 4 vCPUs (Intel Xeon).", "r²SCAN+U single point, 74 runs: from 15 s (68 atoms, 6 k-points, spin-polarised, light settings) to 2.4 min (68 atoms, 30 k-points, spin-polarised) on 16 vCPUs, summing to 85 min.", "r²SCAN+U search for the lowest filling of the orbitals, 4 runs (68 atoms, 4 k-points, spin-polarised, light settings): 44 s to 19 min each on 16 vCPUs, summing to 34 min.", "r²SCAN+U relaxation, 3 runs (68 atoms, spin-polarised): from 94 s (16 k-points, 8 steps) to 4.1 min (30 k-points, 12 steps) on 16 vCPUs (AMD EPYC), summing to 9.2 min.", "r²SCAN+U single point with band energies, 2 runs (68 atoms, 30 k-points, spin-polarised): 63 s (bands at 5 k-points) and 4.5 min (bands at 50 k-points) on 16 vCPUs.", "Together these used 36 vCPU-hours."]}}